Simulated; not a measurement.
{"formula": "BiAlO3", "space_group": "R3c", "property": "point defect", "of": {"defect": "N on O's site"}, "method": {"name": "HSE06 supercell at one k-point, with the atoms held where r²SCAN left them after a search in PBEsol, and corrected for its size", "program": "VASP 6.6.1, with our DFT code for the band gap and the permittivities, and pydefect 0.10.1 for the correction", "known_error": "Only two deep acceptors' levels were checked, which were 0.06 and 0.13 eV deeper than measured."}, "notes": ["Charges from +3 to −1 were calculated, in a supercell of 80 atoms whose images lie 10.7 Å apart. There, at one mean-value k-point, away from Γ, VASP relaxed 16 defect structures with PBEsol, and then, with r²SCAN, the best at each charge that the defect held. A relaxation stops, often at its first step in the second functional, once it is predicted to gain under 4 meV more in the first or 8 meV in the second, and that gain is counted. One that runs out of steps may have up to 50 meV left. The size correction (after Kumagai and Oba) uses a static permittivity of 30 to 56 by axis.", "Only the nearest neighbours are listed, so longer bonds may be left out.", "In such a compound of Bi, HSE06's gap may be too wide as well as too narrow, and the levels' depths err with it.", "The remaining notes are on the crystal's structure and ground state.", "The measured crystal that matches it was made under high pressure, and may be only metastable at normal pressure.", "A real form can lie above another if it is made at high pressure or temperature. DFT can also misrank two forms, as r²SCAN puts rutile above anatase, and hcp Co above bcc.", "With spin–orbit coupling a gap in r²SCAN is usually too narrow, so it needn't be nearer the real one than the gap without."], "caution": "Some of these results are doubtful; see the notes after them.", "structure": {"cell": {"a": 5.373, "c": 13.358}, "sites": [["Bi", "6a", 0, 0, 0], ["Al", "6a", 0, 0, 0.2241], ["O", "18b", 0.1352, 0.3445, 0.295]], "relaxed_in": "r²SCAN", "starting_structure": "a measured one from the Crystallography Open Database"}, "values": {"host_band_gap_eV": 4.14, "stable_charges": null, "transition_levels": [{"charges": "+3/+2", "above_valence_band_eV": 0.81, "below_conduction_band_eV": 3.33}, {"charges": "+2/0", "above_valence_band_eV": null, "below_conduction_band_eV": null}, {"charges": "0/-1", "above_valence_band_eV": 1.4, "below_conduction_band_eV": 2.74}]}, "ground_state": {"method": "r²SCAN", "program": "our DFT code", "energy_above_hull_meV_per_atom": 53, "magnetic_order": "none"}, "notes_on_the_results": {"notes": ["VASP then ran HSE06 on six of the defect's structures and on the perfect cell, with the atoms held. Those are the states that were stable in r²SCAN or might become so, and the hybrid hasn't tested any other charge. The valence-band top is the perfect cell's highest level, moved by r²SCAN's step from its k-point to the true top, and the gap of 4.1 eV is HSE06's by our DFT code. These values leave out spin–orbit coupling, which narrows the ground state's gap by 0.43 eV.", "The study in r²SCAN has these doubts. The closed shell at a charge of +1 came out unstable beside a stable open one, from whose structure it wasn't started. So a lower form or spin of it may have been missed, and its energy and levels aren't settled. The hybrid ran only on its structures, so a level beside a charge of +1 isn't settled here either.", "As the Fermi level rises through the gap, the defect's charge seems to go from +3 to +2, then 0, then −1. (+3/+2) lies 0.81 eV above the valence-band top and 3.33 eV below the conduction-band bottom. (+2/0) isn't settled, and came out 0.97 eV above the valence-band top and 3.17 eV below the conduction-band bottom. It takes more than one electron at once (negative U), and there the charge +1 lies 0.36 eV higher. (0/−1) lies 1.40 eV above the valence-band top and 2.74 eV below the conduction-band bottom.", "Counting from the valence-band top, the study from r²SCAN's energies, in the same gap, has (+3/0) at 0.98 eV; (0/−1) at 1.61 eV. Not all of that study's levels are settled.", "At a charge of −1, it has 2 Al at 1.92 to 1.98 Å and 2 Bi at 2.23 to 2.29 Å, where O had 2 Al at 1.87 to 1.98 Å and 2 Bi at 2.29 to 2.54 Å. At a charge of 0, with one unpaired electron and 60% of the atoms' spin on one N, it has 2 Al at 1.95 to 2.02 Å and 2 Bi at 2.29 to 2.44 Å, where O had 2 Al at 1.87 to 1.98 Å and 2 Bi at 2.29 to 2.54 Å. At a charge of +2, with one unpaired electron and 64% of the atoms' spin on one N, it has 1 O at 1.41 Å, 2 Al at 1.97 to 2.09 Å and 1 Bi at 2.63 Å, where O had 2 Al at 1.87 to 1.98 Å and 2 Bi at 2.29 to 2.54 Å (of which 1 Bi is now 2.95 Å away), and one O atom has moved 1.3 Å towards the defect's site. At a charge of +3, it has 1 O at 1.29 Å, 1 Al at 1.91 Å and 1 Bi at 2.53 Å, where O had 2 Al at 1.87 to 1.98 Å and 2 Bi at 2.29 to 2.54 Å (of which 1 Bi is now 3.23 Å away and 1 Al is now 2.45 Å away), and lies 0.4 Å off the site, and one O atom has moved 1.7 Å towards the defect's site.", "At a charge of +3, HSE06 leaves a force of 1.6 eV/Å, net of any in the perfect cell, on an atom, so that state might gain up to some tenths of an eV by relaxing.", "The remaining notes are on the crystal's structure and ground state.", "Another structure of this formula, one built by analogy with a form of BiGaO₃, in space group Pcca, lies 7 meV per atom below the crystal.", "Without spin–orbit coupling, a wide gap in r²SCAN of an oxide of Bi is typically within about 10% of the measured edge of absorption."]}, "run_times": {"this_property": ["Our DFT code, r²SCAN single point (10 atoms, 108 k-points): 6 s on 4 vCPUs (AMD EPYC).", "Our DFT code, HSE06 single point with band energies (10 atoms, 4×4×4 k-mesh, bands at 1 k-point): 13 s on 16 vCPUs (AMD EPYC).", "Our DFT code, r²SCAN single point with band energies (10 atoms, 196 k-points, bands at 4 k-points): 8 s on 4 vCPUs (AMD EPYC).", "Our DFT code, r²SCAN DFPT Γ-point phonons, permittivity and Born charges with their ground state (10 atoms, 108 k-points, further k-points of its own for the field's response): 13 s on 16 vCPUs (AMD EPYC).", "pydefect, finite-size charge corrections, 28 runs: 1 to 4 s each on 4 vCPUs, summing to 69 s.", "Its runs, timed or not, include those on the perfect crystal, and the semilocal search for the defect's structures."]}}